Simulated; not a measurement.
{"formula": "CaTi3(BO3)4", "space_group": "C2", "property": "altermagnetism and spin splitting", "method": {"name": "r²SCAN+U (U = 1.4 eV on Ti)", "program": "dft", "known_error": "Its classing of a given order agreed with a second analysis for all 137 antiferromagnets in our tests, so it is as sure as the calculated order and structure."}, "notes": ["These values belong to the calculated collinear order, which may well not be the real one, and another order would have others.", "The remaining notes are on the crystal's structure and ground state.", "r²SCAN+U can choose the wrong magnetic order, or give one to a crystal that really has none.", "A U can give moments to a compound with one d electron that really has none, as it does the metal SrVO₃, and VO₂, whose ions really pair.", "With a U, an order of the d orbitals can distort a crystal far more than it really does."], "caution": "The crystal's structure or ground state is in some doubt; see the notes after the results.", "values": {"is_altermagnet": false, "largest_spin_moment_within_a_sphere_μB": 0.7}, "structure": {"cell": {"a": 7.598, "b": 9.569, "c": 6.117, "beta": 112.7}, "sites": [["Ca", "2a", 0, 0, 0], ["Ti", "2a", 0, 0.4435, 0], ["Ti", "4c", 0.2248, 0.7671, 0.5489], ["B", "2b", 0, 0.0457, 0.5], ["B", "2b", 0, 0.4917, 0.5], ["B", "4c", 0.2197, 0.72, 0.0553], ["O", "2b", 0, 0.6331, 0.5], ["O", "2b", 0, 0.9013, 0.5], ["O", "4c", 0.0592, 0.4198, 0.3442], ["O", "4c", 0.0865, 0.1126, 0.3708], ["O", "4c", 0.1702, 0.7973, 0.2076], ["O", "4c", 0.193, 0.5763, 0.0296], ["O", "4c", 0.1973, 0.2854, 0.0829]], "relaxed_in": "r²SCAN+U (U = 1.4 eV on Ti)", "starting_structure": "a calculated one from the Alexandria database"}, "ground_state": {"method": "r²SCAN+U", "program": "dft", "energy_above_hull_meV_per_atom": 13, "magnetic_order": "antiferromagnetic", "kind_of_order_is_decided_in_this_method": false}, "notes_on_the_results": {"notes": ["In the calculated order, spins are opposed in all of the Ti2–Ti2 pairs at 3.23 Å and in all at 4.45 Å. An element's sites are numbered as they come in the structure. The real crystal's pattern can be another.", "It isn't an altermagnet, since a translation takes one spin's atoms to the other's, which makes the two spins' bands the same at every k-point. None of the orders that were searched is one.", "The remaining notes are on the crystal's structure and ground state.", "The crystal's relaxation began in space group R32 with 20 atoms in the primitive cell, and didn't keep that symmetry.", "Against the structure on which the magnetic orders were first compared, the lowest one's relaxation shifts atoms by up to 0.10 Å."]}}